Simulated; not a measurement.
{"formula": "B2SeS2", "space_group": "I4_1md", "property": "piezoelectric response", "method": {"name": "r²SCAN, from the Berry phases and stresses of strained cells, the Born charges and the vibrations at Γ, at 0 K", "program": "dft", "known_error": "In our tests of r²SCAN on three crystals like wurtzite, d₃₃ was 2 to 20% from the measured one, and a soft crystal's coefficients, or those whose electrons' and atoms' parts largely cancel, can be much further off."}, "notes": ["The coefficients are the independent ones of one domain, in Voigt's notation, with x along a and y in the plane of a and b. e is for a held strain, and d for a free crystal. Both change sign in the inverted crystal.", "The remaining notes are on the crystal's structure and ground state.", "The gap in r²SCAN is typically 20 to 30% too narrow, by our tests."], "caution": "Some of these results are doubtful; see the notes after them.", "structure": {"cell": {"a": 6.008, "c": 8.811}, "sites": [["B", "8b", 0, 0.2235, 0], ["Se", "4a", 0, 0, 0.6168], ["S", "8b", 0, 0.2641, 0.2163]], "relaxed_in": "r²SCAN", "starting_structure": "a calculated one from the Alexandria database"}, "values": {"largest_longitudinal_e_C_per_m2": 0.25, "largest_longitudinal_d_pC_per_N": 1.9, "largest_shear_d_pC_per_N": 1.8, "size_of_hydrostatic_d_pC_per_N": 1.6, "largest_longitudinal_g_mV_m_per_N": 32.6, "largest_thickness_coupling_k2_percent": 0.8, "largest_shear_thickness_coupling_k2_percent": 0.4, "largest_clamped_film_e31f_C_per_m2": 0.17, "largest_harvesting_figure_GPa": 0.46, "e_C_per_m2": {"e15": 0.08, "e31": -0.02, "e33": -0.25}, "d_pC_per_N": {"d15": 1.1, "d31": 0.1, "d33": -1.9}, "elastic_constants_GPa": {"C11": 208, "C12": 20.3, "C13": 27.0, "C33": 138, "C44": 69.2, "C66": 45.7}}, "ground_state": {"method": "r²SCAN", "program": "dft", "energy_above_hull_meV_per_atom": 59, "magnetic_order": "none"}, "notes_on_the_results": {"notes": ["The longitudinal e is largest in size along c, at −0.25 C/m². Of that, −0.45 comes from the electrons with the atoms held, and +0.20 from the atoms' shifts, to which the vibration at 640 cm⁻¹ (84% B and 16% S, by kinetic energy) gives +0.26.", "A plate's most nearly longitudinal thickness vibration has a coupling k² of up to 0.8%, with the plate's normal along c. Along it, the static permittivity with the cell held is 6.4, and the stiffness against stretching is 138 GPa. A shear thickness vibration's k² is up to 0.4%, with the normal along (x, y, z) = (0.47, 0.00, 0.88). Its motion is along (x, y, z) = (0.80, 0.00, −0.60), with an e of 0.12 C/m² in size and a stiffness at zero field of 69.9 GPa. The static permittivity along that normal is 6.6.", "In a film that its substrate holds in the plane, the transverse coefficient e₃₁,f, which is the charge on its faces for a stretch in the plane, is up to 0.17 C/m² in size, with the film's normal along (x, y, z) = (0.79, 0.00, 0.61). With that normal, e₃₁,f is −0.17 C/m² for a stretch along (x, y, z) = (−0.61, 0.00, 0.79), against −0.01 for one across that. Of the −0.17, −0.29 comes from the electrons with the atoms held, and +0.12 from the atoms' shifts, to which the vibration at 640 cm⁻¹ (84% B and 16% S, by kinetic energy) gives +0.09. The harvesting figure e₃₁,f²/ε is up to 0.46 GPa, with the normal along (x, y, z) = (0.78, 0.00, 0.62), where the film's relative permittivity is 7.1.", "In size, the largest longitudinal d is 1.9 pC/N, along c. The largest voltage coefficient g of a plate with electrodes on its faces, which is d over the free crystal's permittivity, both along its normal, is 32.6 mV m/N, along c. The largest shear coefficient of any cut is 1.8 pC/N in size, with the field along any direction 31° from c, and the shear in a plane that contains the field. The hydrostatic coefficient, which is the polarisation that an equal pressure on all sides gives, is 1.6 pC/N in size. For a field along the polar axis, in whichever sense gives the larger result, the least of the three principal strain coefficients is −0.1 pC/N. That is no further from zero than its error of 0.8 pC/N, so its sign isn't settled."]}, "run_times": {"this_property": ["r²SCAN DFPT Γ-point phonons, permittivity and Born charges with their ground state (10 atoms, 5×5×5 k-mesh, further k-points of its own for the field's response): 23 s on 16 vCPUs (AMD EPYC).", "r²SCAN single point with Berry-phase polarisation, 5 runs (10 atoms, 4×4×4 k-mesh): 8 to 11 s each on 4 vCPUs (AMD EPYC), summing to 48 s.", "Together these used 9.3 vCPU-minutes."]}}